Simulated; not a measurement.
{"material": "amorphous SiO₂/largely crystalline HfO₂ with an oxide layer of 50% Nb and 50% Ti", "family": "dipole layers between amorphous silica and largely crystalline hafnia", "design": {"dopant": "Nb", "codopant": "Ti", "share": 50}, "added_cations_1e14_per_cm2": {"Nb": 3.63, "Ti": 3.63}, "method": "Learned potentials made this structure. NEP89 quenched the two films, and PET-MAD relaxed them, and then, with every mass set to 25 u, melted the middle of the stack at 5000 K, held it at 3200 K for 4.5 ps, cooled it to 1400 K in 9 ps and then to 100 K, and relaxed it. r²SCAN at 500 eV (PAW, Γ point, dipole correction) then relaxed it for up to 12 steps, towards 0.12 eV/Å. Atoms tagged 0 stayed where the potentials put them, and those tagged 2 moved as one body. The undoped stacks' and crystalline oxides' values were calculated beforehand in the DFT code, with the same PAW files. A threshold shift is the vacuum step of a blank, which is the same stack with a layer of HfO₂, less this stack's.", "check_against_measurements": "This method missed its check: for six elements, differences between mean shifts were 0.32 V off, where 0.25 was allowed and predicting no change gives 0.44. That supports a large change's direction, and not its size. The other quantities are unchecked. No measured shift was compared for Nb. Measured with Ti alone, in other stacks: about +0.25 V for 1 nm of its oxide (Maeng et al., Applied Physics Letters 96, 082905, 2010).", "limits": "There is no silicon channel, gate metal or fixed charge, and the layer was put at the interface by hand. The potentials have no explicit long-range electrostatics. PET-MAD's energies favour large dipoles more than r²SCAN's do, so it probably exaggerates differences between layers. The slab's free faces can set its gap. The melt's height is fixed by an assumed volume for each oxide, which the added thickness mostly repeats.", "note": "This is one small glass. Its step scatters from glass to glass by 0.6 to 1.2 V, depending on the layer, so only the mean of many is a prediction. A state's shares are as the DFT code divides it among the atoms, and another division would give other shares.", "zero_of_the_shifts": "The blank only adds HfO₂ to HfO₂, which should shift nothing, yet its vacuum step lies 0.26 ± 0.05 V from that of the stack with no layer, for an unknown cause. So the zero of these shifts is unsure by about that much, and those from the blank were mostly more negative than the measured ones. This layer's mean shift is negative from the blank and positive from the stack with no layer, so the calculation doesn't show which way it moves a threshold.", "threshold_shift_of_all_cells_V": {"mean": -0.101, "standard_error": 0.06, "cells": 127, "mean_from_the_stack_with_no_layer": 0.162}, "r2SCAN": {"vacuum_step_hafnia_less_silica_eV": -1.679, "slab_gap_eV": 2.91, "highest_filled_state_shares": {"O": 0.95, "Si": 0.0, "Hf": 0.04, "Ti": 0.01, "Nb": 0.0}, "lowest_empty_state_shares": {"O": 0.2, "Si": 0.0, "Hf": 0.04, "Ti": 0.7, "Nb": 0.06}, "threshold_shift_V": 0.004, "largest_force_left_eV_per_angstrom": 0.096, "dopants": {"Nb": {"effective_coordination_number": 4.5, "oxygen_bond_angstrom": 1.894, "share_of_its_oxygens_on_Si": 0.27, "share_of_its_oxygens_on_Hf": 0.33}, "Ti": {"effective_coordination_number": 4.86, "oxygen_bond_angstrom": 1.901, "share_of_its_oxygens_on_Si": 0.2, "share_of_its_oxygens_on_Hf": 0.7}}, "Si_O_Si_bridges": 42, "oxygens_on_one_Si": 12, "O_O_bonds": 0}, "structure_from_the_learned_potentials": {"cell_angstrom": [10.5, 10.5, 30.0], "elements": "O O O Si O O O Si Si Si O O O O Si O O O O O O O O O O Si Si O O O Si Si O Si O O Si O O O Si Si Si O Si O O Si O O O O O O O O Si O Si O O Si Si O Si O Si Si O Si O O O Hf O O Hf O O Hf O O O Hf O O Hf Hf Hf O O Hf Hf O O O Hf Hf O O O O O O O Hf O Hf Hf Hf O O O O O O O Hf O O Hf O O Hf O Hf O O O Hf Hf O Hf O O O O O O O O Hf Hf O O Ti O Nb O Nb O O O O Ti O O O Nb O Ti O O O Nb O O Ti O O", "tags": "10011101101011011000001010011010111000100000101001110010001011000011011122122111111212222111221121222212211112121222111122112111111121211222212111111111111111111111111111", "positions_angstrom": [[6.634, 1.397, 11.943], [8.244, 7.063, 5.434], [1.873, 1.411, 7.254], [2.087, 4.967, 13.697], [3.155, 5.928, 12.938], [2.421, 6.146, 10.384], [1.326, 9.439, 7.523], [6.592, 5.558, 11.127], [9.872, 2.809, 9.827], [7.905, 9.722, 8.73], [7.458, 5.88, 14.133], [9.821, 8.393, 6.713], [3.525, 0.756, 15.076], [1.415, 4.036, 12.588], [4.308, 3.884, 6.643], [2.449, 1.675, 12.478], [5.873, 3.056, 10.046], [9.495, 9.501, 9.06], [7.973, 9.884, 5.519], [5.726, 4.216, 5.92], [7.394, 2.097, 5.787], [3.8, 10.243, 7.748], [5.64, 0.226, 16.306], [7.485, 3.846, 7.836], [7.278, 5.653, 9.665], [7.238, 3.66, 6.223], [0.405, 1.994, 7.003], [0.696, 2.516, 10.683], [7.091, 4.146, 11.936], [1.698, 5.361, 7.99], [10.344, 3.257, 18.044], [2.68, 9.256, 8.37], [3.24, 3.588, 10.778], [3.423, 9.379, 11.331], [8.482, 2.271, 10.478], [7.784, 0.582, 7.849], [1.443, 4.853, 6.459], [3.001, 4.612, 5.948], [2.876, 4.134, 14.891], [8.394, 4.509, 5.445], [8.338, 4.94, 8.694], [3.43, 1.327, 7.643], [1.965, 6.646, 8.929], [0.536, 7.417, 8.986], [6.335, 10.354, 11.476], [4.382, 4.26, 8.247], [9.552, 4.379, 9.621], [0.031, 8.687, 8.115], [7.431, 8.528, 7.691], [2.531, 9.589, 9.97], [1.334, 9.54, 15.134], [4.73, 10.326, 11.28], [0.649, 3.451, 6.366], [0.347, 5.81, 5.656], [7.032, 9.915, 10.059], [4.195, 2.248, 6.556], [9.213, 5.822, 5.971], [9.158, 5.789, 7.598], [4.287, 3.876, 15.617], [9.852, 1.128, 6.123], [9.462, 6.03, 17.569], [1.98, 2.918, 11.577], [8.248, 0.815, 6.295], [3.086, 7.684, 8.31], [8.273, 8.459, 6.276], [10.147, 2.132, 8.398], [3.637, 6.337, 11.44], [4.34, 3.318, 9.596], [3.798, 1.894, 9.115], [7.043, 2.694, 11.098], [6.908, 9.424, 12.642], [4.969, 5.503, 10.988], [9.19, 1.065, 22.29], [5.266, 9.901, 22.99], [8.259, 9.163, 16.584], [3.992, 2.759, 24.188], [5.465, 6.222, 22.678], [5.897, 9.485, 20.95], [10.395, 10.369, 20.226], [1.863, 4.4, 20.378], [6.741, 9.79, 18.633], [2.551, 9.911, 20.544], [8.6, 2.955, 14.087], [2.886, 7.784, 23.934], [7.563, 4.328, 16.346], [1.098, 4.435, 22.495], [5.359, 2.689, 22.648], [7.82, 1.022, 23.826], [0.428, 6.431, 22.478], [8.704, 1.352, 16.815], [8.005, 6.133, 19.587], [2.949, 8.017, 20.43], [2.646, 4.438, 23.797], [3.446, 9.739, 24.383], [8.822, 3.743, 21.916], [7.014, 7.073, 21.61], [0.027, 2.633, 22.755], [1.616, 0.975, 19.717], [6.065, 8.17, 23.48], [6.914, 6.009, 24.175], [3.852, 4.342, 22.152], [6.38, 4.407, 22.271], [8.718, 8.585, 19.326], [8.78, 9.543, 23.788], [1.191, 8.379, 23.025], [6.199, 8.89, 16.598], [7.878, 1.382, 19.722], [4.244, 6.47, 17.753], [4.606, 3.242, 18.891], [8.041, 7.643, 23.349], [2.186, 6.354, 21.225], [9.188, 2.692, 24.307], [2.577, 0.099, 17.796], [1.515, 2.768, 24.36], [1.616, 6.193, 24.239], [1.17, 0.776, 22.819], [0.186, 1.715, 18.372], [6.783, 7.932, 19.766], [4.856, 5.134, 16.443], [10.491, 5.607, 20.568], [10.277, 9.872, 22.226], [3.919, 7.812, 22.276], [6.417, 4.295, 18.848], [0.706, 5.587, 16.439], [6.203, 0.079, 24.566], [1.884, 8.711, 17.046], [6.452, 7.01, 17.738], [0.778, 2.612, 20.812], [5.744, 2.561, 20.527], [9.073, 10.481, 18.426], [9.942, 7.005, 19.308], [4.106, 8.453, 17.072], [7.952, 4.335, 23.673], [6.156, 8.061, 14.85], [6.483, 0.96, 22.261], [0.088, 9.72, 17.402], [9.548, 7.912, 21.799], [6.713, 2.774, 24.156], [9.344, 6.068, 23.685], [3.869, 0.962, 22.312], [4.071, 6.05, 24.197], [7.704, 3.368, 20.254], [2.745, 1.158, 23.958], [2.923, 2.618, 19.739], [0.915, 1.747, 14.752], [7.645, 5.44, 17.902], [10.323, 3.57, 16.425], [9.767, 9.02, 15.428], [9.424, 0.177, 14.503], [7.214, 4.193, 14.55], [0.873, 5.63, 14.496], [4.048, 7.884, 11.406], [2.526, 9.594, 12.654], [1.019, 4.355, 18.423], [6.175, 0.567, 19.966], [6.995, 6.882, 11.89], [4.684, 7.447, 19.596], [5.421, 3.475, 14.537], [2.143, 0.474, 13.977], [3.576, 5.015, 19.087], [7.266, 7.824, 13.443], [4.924, 1.155, 18.675], [9.014, 8.03, 14.077], [8.936, 3.708, 18.729], [9.592, 1.887, 15.286], [1.414, 7.803, 18.965], [4.093, 2.768, 16.852], [4.099, 0.81, 16.931], [2.432, 6.51, 16.897], [0.291, 7.554, 16.223]]}, "structure_after_r2SCAN": {"cell_angstrom": [10.5, 10.5, 30.0], "elements": "O O O Si O O O Si Si Si O O O O Si O O O O O O O O O O Si Si O O O Si Si O Si O O Si O O O Si Si Si O Si O O Si O O O O O O O O Si O Si O O Si Si O Si O Si Si O Si O O O Hf O O Hf O O Hf O O O Hf O O Hf Hf Hf O O Hf Hf O O O Hf Hf O O O O O O O Hf O Hf Hf Hf O O O O O O O Hf O O Hf O O Hf O Hf O O O Hf Hf O Hf O O O O O O O O Hf Hf O O Ti O Nb O Nb O O O O Ti O O O Nb O Ti O O O Nb O O Ti O O", "tags": "10011101101011011000001010011010111000100000101001110010001011000011011122122111111212222111221121222212211112121222111122112111111121211222212111111111111111111111111111", "positions_angstrom": [[6.662, 1.464, 11.958], [8.244, 7.063, 5.434], [1.873, 1.411, 7.254], [2.208, 5.05, 13.691], [3.255, 6.01, 12.915], [2.446, 6.175, 10.388], [1.326, 9.439, 7.523], [6.639, 5.638, 11.116], [9.893, 2.831, 9.819], [7.905, 9.722, 8.73], [7.73, 5.982, 14.042], [9.821, 8.393, 6.713], [3.739, 0.942, 15.008], [1.526, 4.086, 12.617], [4.308, 3.884, 6.643], [2.524, 1.726, 12.4], [5.904, 3.068, 10.037], [9.495, 9.501, 9.06], [7.973, 9.884, 5.519], [5.726, 4.216, 5.92], [7.394, 2.097, 5.787], [3.8, 10.243, 7.748], [5.867, 0.389, 16.224], [7.485, 3.846, 7.836], [7.303, 5.705, 9.646], [7.238, 3.66, 6.223], [0.405, 1.994, 7.003], [0.733, 2.608, 10.674], [7.146, 4.218, 11.902], [1.698, 5.361, 7.99], [10.58, 3.444, 18.027], [2.68, 9.256, 8.37], [3.29, 3.65, 10.75], [3.467, 9.442, 11.318], [8.518, 2.294, 10.502], [7.784, 0.582, 7.849], [1.443, 4.853, 6.459], [3.001, 4.612, 5.948], [3.044, 4.284, 14.899], [8.394, 4.509, 5.445], [8.338, 4.94, 8.694], [3.43, 1.327, 7.643], [1.965, 6.646, 8.929], [0.536, 7.417, 8.986], [6.382, 10.419, 11.482], [4.382, 4.26, 8.247], [9.552, 4.394, 9.62], [0.031, 8.687, 8.115], [7.431, 8.528, 7.691], [2.554, 9.624, 9.969], [1.537, 9.714, 15.146], [4.779, 10.383, 11.297], [0.649, 3.451, 6.366], [0.347, 5.81, 5.656], [7.051, 9.946, 10.067], [4.195, 2.248, 6.556], [9.213, 5.822, 5.971], [9.158, 5.789, 7.598], [4.488, 4.06, 15.574], [9.852, 1.128, 6.123], [9.712, 6.244, 17.577], [2.033, 2.992, 11.549], [8.248, 0.815, 6.295], [3.086, 7.684, 8.31], [8.273, 8.459, 6.276], [10.147, 2.132, 8.398], [3.693, 6.403, 11.402], [4.373, 3.313, 9.581], [3.798, 1.894, 9.115], [7.078, 2.748, 11.101], [7.01, 9.52, 12.651], [5.022, 5.571, 10.963], [9.439, 1.276, 22.263], [5.516, 10.112, 22.964], [8.47, 9.311, 16.556], [4.242, 2.97, 24.161], [5.715, 6.433, 22.651], [6.127, 9.693, 20.919], [10.664, 10.575, 20.205], [2.113, 4.605, 20.352], [6.882, 9.955, 18.578], [2.812, 10.119, 20.52], [8.787, 3.078, 14.064], [3.135, 7.996, 23.908], [7.772, 4.515, 16.319], [1.347, 4.646, 22.468], [5.609, 2.9, 22.621], [8.069, 1.233, 23.799], [0.678, 6.642, 22.451], [8.937, 1.51, 16.795], [8.244, 6.348, 19.565], [3.194, 8.22, 20.413], [2.895, 4.649, 23.77], [3.696, 9.95, 24.356], [9.062, 3.939, 21.884], [7.258, 7.285, 21.582], [0.277, 2.844, 22.728], [1.899, 1.178, 19.676], [6.315, 8.381, 23.453], [7.164, 6.22, 24.148], [4.102, 4.553, 22.125], [6.63, 4.618, 22.244], [8.904, 8.832, 19.335], [9.029, 9.754, 23.761], [1.441, 8.591, 22.998], [6.415, 9.051, 16.554], [8.105, 1.564, 19.681], [4.475, 6.652, 17.719], [4.852, 3.429, 18.847], [8.29, 7.855, 23.322], [2.437, 6.56, 21.216], [9.438, 2.903, 24.28], [2.805, 0.304, 17.759], [1.764, 2.979, 24.333], [1.866, 6.404, 24.212], [1.419, 0.987, 22.792], [0.426, 1.902, 18.355], [6.986, 8.13, 19.736], [5.053, 5.333, 16.377], [10.751, 5.833, 20.532], [10.527, 10.083, 22.199], [4.169, 8.023, 22.249], [6.664, 4.482, 18.821], [0.941, 5.766, 16.443], [6.453, 0.29, 24.539], [2.099, 8.892, 17.028], [6.68, 7.184, 17.708], [1.035, 2.827, 20.783], [5.975, 2.754, 20.49], [9.348, 10.689, 18.422], [10.153, 7.257, 19.334], [4.335, 8.648, 17.058], [8.201, 4.546, 23.646], [6.343, 8.124, 14.843], [6.732, 1.172, 22.234], [0.312, 9.875, 17.408], [9.805, 8.119, 21.745], [6.963, 2.985, 24.129], [9.594, 6.279, 23.658], [4.119, 1.174, 22.285], [4.32, 6.261, 24.17], [7.934, 3.549, 20.23], [2.995, 1.369, 23.932], [3.186, 2.811, 19.721], [1.14, 1.917, 14.748], [7.907, 5.626, 17.882], [10.533, 3.735, 16.409], [9.954, 9.159, 15.382], [9.673, 0.338, 14.492], [7.418, 4.329, 14.527], [1.011, 5.734, 14.496], [4.091, 7.949, 11.362], [2.605, 9.66, 12.665], [1.266, 4.525, 18.393], [6.401, 0.75, 19.89], [7.037, 6.969, 11.874], [4.911, 7.623, 19.572], [5.607, 3.657, 14.482], [2.319, 0.599, 13.958], [3.827, 5.2, 19.05], [7.423, 7.917, 13.414], [5.158, 1.358, 18.604], [9.195, 8.203, 14.019], [9.177, 3.901, 18.717], [9.818, 2.059, 15.271], [1.644, 8.01, 18.963], [4.344, 2.95, 16.804], [4.328, 0.988, 16.853], [2.656, 6.7, 16.892], [0.529, 7.725, 16.172]]}, "run_times": ["melt and quench of 2 cells with the learned potential PET-MAD, 64 runs (170 atoms): 3,146 to 6,176 s each on 4 vCPUs (AMD EPYC, Intel Xeon).", "r²SCAN relaxation, 128 runs (170 atoms): 121 to 944 s each on 16 vCPUs (AMD EPYC, Intel Xeon).", "HSE06 single point, 4 runs (170 atoms): 525 to 1,645 s each on 16 vCPUs (AMD EPYC, Intel Xeon)."]}